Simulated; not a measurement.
{"formula": "CaHoCuS3", "space_group": "Cmcm", "property": "Bader charges", "method": {"name": "r²SCAN, with Bader's analysis of the density", "program": "our DFT code", "known_error": "In our tests on ten compounds of lanthanides with 4f in the core, our DFT code's charge on the lanthanide was 0.03 to 0.08 e higher than VASP's, and no other element's differed by more."}, "notes": ["A Bader charge is not an oxidation state: in a salt it's usually smaller, and in an alloy it also counts how the atoms share the space.", "Our own script averages the atoms' charges, and gives any maximum of the density on a bond between two like atoms of a non-metal or metalloid to those atoms.", "The remaining notes are on the crystal's structure and ground state.", "Ho is calculated as trivalent, with its 4f electrons held in the core, so their moment and levels are left out. Its PAW file is pslibrary's, regenerated with an added f projector that was set by agreement with VASP.", "r²SCAN puts Cu's and Ag's filled d levels too high, so such a compound's gap is typically 0.6 to 1.1 eV too narrow, and can close."], "structure": {"cell": {"a": 3.831, "b": 12.573, "c": 10.169}, "sites": [["Ca", "4c", 0, 0.2463, 0.25], ["Ho", "4a", 0, 0, 0], ["Cu", "4c", 0, 0.5233, 0.25], ["S", "4c", 0, 0.9146, 0.25], ["S", "8f", 0, 0.3603, 0.5748]], "relaxed_in": "r²SCAN", "starting_structure": "a calculated one from the Alexandria database"}, "values": {"mean_charges_e": {"Ca": 1.55, "Ho": 1.93, "Cu": 0.38, "S": -1.29}, "mean_basin_volumes_Å3": {"Ca": 13.8, "Ho": 14.7, "Cu": 12.9, "S": 27.0}}, "ground_state": {"method": "r²SCAN", "program": "our DFT code", "energy_above_hull_meV_per_atom": 0, "magnetic_order_without_4f_moments": "none"}, "run_times": {"this_property": ["Our DFT code, r²SCAN single point with Bader charges (12 atoms, 180 k-points): 45 s on 4 vCPUs (Intel Xeon)."]}}